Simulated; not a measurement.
{"formula": "LaY3Al4", "space_group": "P4/mmm", "property": "orbital make-up of the electronic states", "method": {"name": "r²SCAN, with Löwdin's projections of the states", "program": "our DFT code", "known_error": "In our tests on 61 crystals, our DFT code and VASP agreed within 0.05 eV on a centre and 1 point on a share nine times in ten, but another choice of orbitals often changes a share by 10 to 60% of itself, and typically moves a centre by 0.1 eV, or by 0.3 for an early metal's d and 0.7 for a metal's p."}, "notes": ["Our DFT code projects the states on free atoms' orbitals, made orthogonal by Löwdin's method, and our own script averages over energy, so counts and shares are approximate.", "A shell's centre is the mean energy of the middle 80% of its filled states, over all its element's atoms, and its marks are the means around their 10% and 90% points. Its count includes its share of the bonds, so a formally empty shell has one too.", "Energies are from the Fermi level, and states are counted down to −12 eV, or −17 for La 5d, Y 4d and Al 3p. A shell may have gaps between its marks, so its centre is a mean and needn't be a level. Weight in a distant band can pull a mark far out, and the centre too.", "Densities of states are of both spins, and are converged to about 5%, except beside narrow peaks and in dips. Those at the Fermi level are averaged over about 0.1 eV, so beside a steep edge they take in its tail.", "The rest of the states lies in shells that aren't named, such as most elements' outer s, or in no orbital, as between the atoms. Most metals' empty p shells aren't projected on, so their neighbours' counts and shares take in part of that weight.", "The d shells of La and Y are wide enough to take in part of the neighbours' states, so their weight in the filled states and at the Fermi level can be too high.", "The f shell of La is empty in the free atom, so its count is mixed in from other states, and its weight in the filled states and at the Fermi level depends much on the projection."], "values": {"filled_shells": {"La 5d": {"electrons_per_atom": 2.5, "centre_eV": -2.13, "lower_mark_eV": -5.2, "upper_mark_eV": -0.5}, "La 4f": {"electrons_per_atom": 0.2, "centre_eV": -1.21, "lower_mark_eV": -3.1, "upper_mark_eV": -0.3}, "Y 4d": {"electrons_per_atom": 2.1, "centre_eV": -2.1, "lower_mark_eV": -5.1, "upper_mark_eV": -0.5}, "Al 3p": {"electrons_per_atom": 2.1, "centre_eV": -2.08, "lower_mark_eV": -4.7, "upper_mark_eV": -0.8}}, "states_at_the_fermi_level_per_eV_per_atom": 0.33, "mean_states_per_eV_per_atom_in_ranges_from_the_fermi_level": {"−1.5 to 0 eV": 0.59, "−0.3 to 0 eV": 0.33, "0 to 0.3 eV": 0.37, "0 to 1.5 eV": 0.98}, "shares_at_the_fermi_level_percent": {"Y 4d": 43, "Al 3p": 23, "La 5d": 15, "La 4f": 3, "the rest": 16}, "states_at_the_fermi_level_per_eV_per_atom_of_its_element": {"La 5d": 0.39, "La 4f": 0.077, "Y 4d": 0.37, "Al 3p": 0.15}}, "structure": {"cell": {"a": 5.172, "c": 7.319}, "sites": [["La", "1a", 0, 0, 0], ["Y", "1b", 0, 0, 0.5], ["Y", "1c", 0.5, 0.5, 0], ["Y", "1d", 0.5, 0.5, 0.5], ["Al", "4i", 0, 0.5, 0.2628]], "relaxed_in": "r²SCAN", "starting_structure": "a calculated one from the Alexandria database"}, "ground_state": {"method": "r²SCAN", "program": "our DFT code", "energy_above_hull_meV_per_atom": 63, "magnetic_order": "none"}, "notes_on_the_results": {"notes": ["Within 1.5 eV of the Fermi level the density of states, per eV and atom and averaged over about 0.1 eV, is highest (1.75) at +1.05 eV. It stays above half of that from +0.58 to +1.33 eV. Within 1.5 eV of the Fermi level it is lowest (0.28) at −0.05 eV."]}, "run_times": {"this_property": ["Our DFT code, r²SCAN single point with density of states (8 atoms, 245 k-points, 1,521-point k-mesh for the density of states): 8 s on 16 vCPUs (AMD EPYC)."]}}